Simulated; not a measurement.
{"formula": "PuTeO5", "space_group": "Pbcm", "property": "relaxed structure and formation energy", "method": {"name": "r²SCAN+rVV10", "program": "dft", "known_error": "On compounds of Pa to Cm in our tests, with or without rVV10, it missed over 50 measured formation enthalpies by 0.07 to 0.08 eV per atom and 147 volumes by 2.2% on average."}, "notes": ["A learned potential took the relaxation's first steps, and DFT finished it. No distortion of lower symmetry was looked for, except any that an order of spins or orbitals brings, so the crystal may be unstable against one.", "The values with spin–orbit coupling rest on a further run, with no atom moved and the spins started along c. All the others leave it out. With Pa to Cm we haven't tested the coupling's effect on the formation energy against measurement, and it can differ much between functionals and between programs.", "The hull is built from a list of measured and predicted phases of these elements, in the same method. Most of those were relaxed by a learned potential and then loosely by DFT, which in a few left the potential's cell as it was.", "In our tests the cohesive energies of Th to Cm missed by up to 1 eV per atom.", "The density takes Pu's mass number as 244.", "A label such as O1 counts that element's sites, in the structure's order.", "Our list of phases has no other structure of this formula, so none was compared.", "A partly filled 5f shell has several states in r²SCAN, and a calculation can end in one that is up to 0.1 eV per atom above the lowest, with another gap and another ranking of the magnetic orders.", "The moments on plutonium are the spins alone, without the orbital moment, which opposes the spin and is usually as large or larger. The real moments on plutonium, and their order, may be quite different, or they may vanish.", "Plutonium has no stable isotope, so this crystal is radioactive.", "r²SCAN+rVV10 can choose the wrong magnetic order, or give one to a crystal that really has none."], "structure": {"cell": {"a": 5.292, "b": 10.077, "c": 7.802}, "sites": [["Pu", "4d", 0.0306, 0.0107, 0.25], ["Te", "4c", 0.3708, 0.25, 0], ["O", "4d", 0.2383, 0.6117, 0.25], ["O", "4d", 0.2662, 0.2173, 0.25], ["O", "4d", 0.3054, 0.9112, 0.25], ["O", "8e", 0.1555, 0.1001, 0.5197]], "relaxed_in": "r²SCAN+rVV10", "before_relaxation": {"source": "a guess, made by putting other elements into another crystal's structure, and relaxing or resizing it with learned potentials", "space_group": "Pbcm", "cell": {"a": 5.512, "b": 10.319, "c": 7.798}, "sites": [["Pu", "4d", 0.028, 0.0163, 0.25], ["Te", "4c", 0.3483, 0.25, 0], ["O", "4d", 0.2426, 0.6081, 0.25], ["O", "4d", 0.261, 0.2127, 0.25], ["O", "4d", 0.3005, 0.9247, 0.25], ["O", "8e", 0.1353, 0.1071, 0.5232]]}}, "values": {"formation_energy_eV_per_atom": -2.092, "energy_above_hull_meV_per_atom": 42, "cohesive_energy_eV_per_atom": 5.01, "band_gap_eV": 1.27, "gap_is_direct": false, "least_direct_gap_eV": 1.31, "density_g_per_cm3": 7.21, "volume_Å3_per_atom": 14.86, "magnetic_order": "ferromagnetic", "kind_of_order_is_decided_in_this_method": true, "net_moment_μB_per_formula_unit": 2.0, "formation_energy_with_spin_orbit_eV_per_atom": -2.129, "band_gap_with_spin_orbit_eV": 1.25, "dimensions_of_bonding": 2, "is_polar": false, "nearest_neighbours_Å": {"Pu–O": 1.75, "Te–O": 1.9}, "neighbours": {"Pu": "7 O (2 at 1.75 to 1.77 and 5 at 2.33 to 2.43 Å, the nearest two 179° apart)", "Te": "4 O (2 at 1.90 and 2 at 2.05 Å)", "O1": "1 Pu at 1.75 Å", "O2": "2 Te at 2.05 Å (143° apart) and 1 Pu at 2.43 Å", "O3": "1 Pu at 1.77 Å", "O4": "1 Te at 1.90 Å and 2 Pu at 2.33 and 2.38 Å"}, "shortest_distances_of_other_pairs_Å": {"Pu–Pu": 3.92}, "lowest_mixture_of_other_formulas": [{"formula": "TeO3", "space_group": "R-3c", "share_of_atoms": 0.571, "formation_energy_eV_per_atom": -1.014, "structure_is_from": "the Materials Project"}, {"formula": "PuO2", "space_group": "Fm-3m", "share_of_atoms": 0.429, "formation_energy_eV_per_atom": -3.627, "structure_is_from": "the Materials Project"}], "energy_above_that_mixture_meV_per_atom": 42}, "notes_on_the_results": {"notes": ["Through its 7 O, Pu shares edges with 2 Pu and 2 Te, and corners with 2 Te. Through its 4 O, Te shares edges with 2 Pu, and corners with 2 Pu and 2 Te (Te–O–Te 143°).", "The strongest bonds, judged by their lengths, form layers, and the shortest contact between those is O–O at 2.83 Å.", "The formation energy is relative to distorted δ-Pu (not its usual form, antiferromagnetic in r²SCAN+rVV10, unlike the real metal), trigonal Te and O₂ molecules.", "The band gap is indirect, from the zone-boundary point k = (0.5, 0, 0) to the zone-boundary point k = (0, 0, 0.5). Both edges of the gap belong to the majority spin. The least direct gap within one spin lies at the zone-boundary point k = (0.5, 0, 0). r²SCAN puts the filled 5f levels of plutonium too high and the empty ones too low, so the real gap may be much wider than r²SCAN's, as it was by 1.5 to 2 eV in our tests of three dioxides. Here k is in the reciprocal axes of the conventional cell."]}, "run_times": {"relaxation_and_ground_state": ["The learned potential PET-OMat, first guess at the structure, which DFT may not use (28 atoms): 15 s on 4 vCPUs (AMD EPYC).", "r²SCAN+rVV10 single point, 29 runs (spin-polarised): from 25 s (28 atoms, 24 k-points, light settings) to 6.3 min (28 atoms, 96 k-points) on 16 vCPUs, summing to 50 min.", "r²SCAN+rVV10 single point, 4 runs (28 atoms, 16 k-points, light settings): from 46 s to 1.8 min (spin-polarised) on 4 vCPUs (Intel Xeon), summing to 5.1 min.", "r²SCAN+rVV10 relaxation, 3 runs (28 atoms, spin-polarised): from 1.9 min (96 k-points, 2 steps) to 12 min (96 k-points, 10 steps) on 16 vCPUs (Intel Xeon), summing to 24 min.", "r²SCAN+rVV10 relaxation (28 atoms, 96 k-points, spin-polarised, 11 steps): 25 min on 32 vCPUs (Intel Xeon).", "r²SCAN+rVV10 single point with band energies, 3 runs (28 atoms, spin-polarised): from 50 s (16 k-points, bands at 15 k-points) to 2.0 min (96 k-points, bands at 57 k-points) on 16 vCPUs (Intel Xeon), summing to 4.3 min.", "r²SCAN+rVV10+SOC single point with band energies (28 atoms, 16 k-points, bands at 15 k-points): 5.1 min on 16 vCPUs (Intel Xeon).", "Together these used 36 vCPU-hours."]}}